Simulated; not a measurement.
{"formula": "Mn8Ga4CN3", "space_group": "P-3m1", "property": "altermagnetism and spin splitting", "method": {"name": "r²SCAN", "program": "dft", "known_error": "Its classing of a given order agreed with a second analysis for all 137 antiferromagnets in our tests, so it is as sure as the calculated order and structure."}, "notes": ["The remaining notes are on the crystal's structure and ground state.", "r²SCAN can give a metal moments that are too large, or that the real one lacks, and can choose the wrong order.", "r²SCAN's large moments on Mn made several metals' volumes over 5% too large in our tests."], "caution": "The crystal's structure or ground state is in some doubt; see the notes after the results.", "values": {"is_altermagnet": false, "largest_spin_moment_within_a_sphere_μB": 3.04}, "structure": {"cell": {"a": 2.915, "c": 25.641}, "sites": [["Mn", "2d", "1/3", "2/3", 0.043], ["Mn", "2d", "1/3", "2/3", 0.2024], ["Mn", "2d", "1/3", "2/3", 0.5446], ["Mn", "2d", "1/3", "2/3", 0.7083], ["Ga", "2d", "1/3", "2/3", 0.3736], ["Ga", "2d", "1/3", "2/3", 0.8785], ["C", "1a", 0, 0, 0], ["N", "1b", 0, 0, 0.5], ["N", "2c", 0, 0, 0.2472]], "relaxed_in": "r²SCAN", "starting_structure": "a calculated one, made by putting other elements into a structure from the Materials Project or the Crystallography Open Database and relaxing it with the learned potential PET-OMat"}, "ground_state": {"method": "r²SCAN", "program": "dft", "energy_above_hull_meV_per_atom": 46, "magnetic_order": "antiferromagnetic"}, "notes_on_the_results": {"notes": ["In the calculated order, spins are opposed in 1/3 of the Mn1–Mn1 pairs at 2.77 Å and in 2/3 of the Mn3–Mn3 pairs at 2.84 Å. An element's sites are numbered as they come in the structure. The real crystal's pattern can be another.", "It isn't an altermagnet, since a translation takes one spin's atoms to the other's, which makes the two spins' bands the same at every k-point. None of the orders that were searched is one.", "The remaining notes are on the crystal's structure and ground state.", "In its magnetic order, a distortion strains the crystal by up to 1.3% and shifts atoms by up to 0.09 Å, which is averaged out in the structure that is given."]}}